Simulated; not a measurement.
{"formula": "Zn3Ta2O8", "space_group": "C2/c", "property": "lattice thermal conductivity", "of": {"temperature_K": 600}, "method": {"name": "the phonons' Boltzmann equation with three-phonon, four-phonon and isotope scattering, and wave-like tunnelling between branches, on forces from r²SCAN", "program": "The DFT code, phono3py 4.13 and FourPhonon 1.3, with our own scripts for the force constants", "known_error": "In our test of r²SCAN near 300 K on 7 crystals with such strongly damped phonons, it was typically a factor of 1.4 from the measured value, and mostly too low."}, "notes": ["The crystal is taken as perfectly ordered, and any mixing of its elements on one kind of site, as in a solid solution, would usually lower the conductivity, and greatly if their masses differ widely.", "The conductivity is a mean over directions, for the perfect lattice as it is at 0 K, whether or not that survives to this temperature.", "The force constants were fitted to the forces in 70 randomly displaced supercells, with Born charges found by perturbation theory with r²SCAN.", "The strongest bonds set the cubic forces' share, which says little of a loosely held atom.", "The carriers' medians are weighted by the heat that each mode carries, and that of the free path needn't be the product of the other two. These medians follow whichever modes still carry the heat, so more scattering can raise them.", "Branches are counted from the lowest at each wavevector.", "The phonons' mesh has 250 wavevectors, and a listed mode's share of the heat is that of all its equivalent wavevectors together. The modes nearest Γ also stand for the longer waves that the mesh misses, so their shares, and those of the lowest frequencies, depend on the mesh.", "Tunnelling between branches is in the conductivity, and is left out of the shares of the heat and of the medians. Tunnelling isn't calculated again for any figure in grains, with one isotope or without four-phonon scattering.", "The grains' walls are taken to scatter every phonon.", "Wavevectors q are in the reciprocal axes of the conventional cell.", "The values leave out spin–orbit coupling.", "The remaining notes are on the crystal's structure and ground state.", "In a wide-gap oxide of Ti, V, Nb, Ta, Mo or W, the gap in r²SCAN is typically 0 to 15% below the measured edge of absorption, by our tests."], "caution": "Some of these results are doubtful; see the notes after them.", "structure": {"cell": {"a": 8.866, "b": 8.41, "c": 9.504, "beta": 116.1}, "sites": [["Zn", "4e", 0, 0.2378, 0.25], ["Zn", "8f", 0.1579, 0.4778, 0.9954], ["Ta", "8f", 0.0813, 0.1424, 0.6272], ["O", "8f", 0.04, 0.1014, 0.1045], ["O", "8f", 0.0548, 0.3639, 0.5905], ["O", "8f", 0.15, 0.1345, 0.8552], ["O", "8f", 0.1968, 0.3767, 0.3547]], "relaxed_in": "r²SCAN", "starting_structure": "a calculated one from the Materials Project"}, "values": {"conductivity_W_per_m_K": 2.9, "conductivity_by_axis_W_per_m_K": {"a": 3.2, "b": 2.8, "c": 2.9}, "principal_conductivities_W_per_m_K": [2.6, 2.8, 3.2], "isotopically_pure_conductivity_W_per_m_K": 2.9, "conductivity_in_100_nm_grains_W_per_m_K": 2.1, "lattice_thermal_diffusivity_mm2_per_s": 0.92, "isochoric_heat_capacity_MJ_per_m3_K": 3.13, "heat_carriers": {"median_free_path_nm": 40, "median_speed_km_per_s": 2.4, "median_lifetime_ps": 13, "percent_of_heat_capacity_that_carries_half_the_heat": 0.3}, "frequency_below_which_heat_is_carried_cm-1": {"50%": 39, "90%": 141}, "percent_of_heat_by_frequency_cm-1": {"0 to 25": 29, "25 to 50": 39, "50 to 75": 15, "75 to 100": 5, "100 to 125": 2, "125 to 150": 2, "150 to 175": 2, "175 to 200": 1, "200 to 225": 1, "225 to 250": 1, "over 250": 4}, "percent_of_heat_by_branch": {"1": 28, "2": 33, "3": 18, "4": 2, "5": 2, "6": 2, "7 to 78": 15}, "modes_that_carry_the_most_heat": [{"branch": 2, "at": "q = (0, 0, 1/5)", "equivalent_wavevectors": 2, "frequency_cm-1": 24, "speed_km_per_s": 2.9, "lifetime_ps": 69, "percent_of_heat": 4.5}, {"branch": 2, "at": "q = (0, 1/5, 0)", "equivalent_wavevectors": 2, "frequency_cm-1": 23, "speed_km_per_s": 2.8, "lifetime_ps": 64, "percent_of_heat": 4.4}, {"branch": 1, "at": "q = (0, 0, 1/5)", "equivalent_wavevectors": 2, "frequency_cm-1": 20, "speed_km_per_s": 2.7, "lifetime_ps": 64, "percent_of_heat": 3.8}, {"branch": 3, "at": "q = (0, 0, 1/5)", "equivalent_wavevectors": 2, "frequency_cm-1": 35, "speed_km_per_s": 4.5, "lifetime_ps": 20, "percent_of_heat": 3.2}, {"branch": 1, "at": "q = (0, 1/5, 0)", "equivalent_wavevectors": 2, "frequency_cm-1": 21, "speed_km_per_s": 2.6, "lifetime_ps": 50, "percent_of_heat": 2.9}, {"branch": 1, "at": "q = (1/5, 0, 0)", "equivalent_wavevectors": 2, "frequency_cm-1": 20, "speed_km_per_s": 2.4, "lifetime_ps": 55, "percent_of_heat": 2.7}, {"branch": 2, "at": "q = (1/5, 0, −1/5)", "equivalent_wavevectors": 2, "frequency_cm-1": 23, "speed_km_per_s": 2.6, "lifetime_ps": 46, "percent_of_heat": 2.6}, {"branch": 2, "at": "q = (1/5, 1/5, −1/5)", "equivalent_wavevectors": 4, "frequency_cm-1": 31, "speed_km_per_s": 2.7, "lifetime_ps": 25, "percent_of_heat": 2.6}], "heat_capacity_weighted_anharmonic_linewidth_percent_of_frequency": 4.8, "cubic_forces_at_classical_thermal_displacements_percent_of_harmonic": 24, "four_phonon_percent_of_heat_carrying_phonons_scattering": 14, "tunnelling_percent_of_conductivity": 21}, "ground_state": {"method": "r²SCAN", "program": "dft", "energy_above_hull_meV_per_atom": 0, "magnetic_order": "none"}, "notes_on_the_results": {"notes": ["The direction of the lowest principal value lies 20° from the normal to a and b.", "The conductivity would be 13% higher without four-phonon scattering, and unchanged in the relaxation-time approximation.", "Our own correction for the longest sound waves, which phono3py's mesh samples poorly, gives 17% of the conductivity.", "At 600 K its phonons are strongly damped. Heat then also shifts their frequencies, which is left out, and can change the value by a third or more.", "A separate calculation of its harmonic spectrum, by frozen waves, found no imaginary mode at its own wavevectors."]}, "run_times": {"this_property": ["Drawing of randomly displaced supercells: 2 s on 4 vCPUs (AMD EPYC).", "r²SCAN single point, 70 runs: from 7 s (78 atoms, 4 k-points) to 31 s (130 atoms, 6 k-points) on 16 vCPUs (AMD EPYC), summing to 16 min.", "r²SCAN single point, 4 runs (130 atoms, 1 k-point): 19 to 22 s each on 4 vCPUs (AMD EPYC), summing to 85 s.", "r²SCAN DFPT permittivity and Born charges with their ground state (26 atoms, 32 k-points, further k-points of its own for the field's response): 24 s on 16 vCPUs (AMD EPYC).", "phono3py and FourPhonon, phonon Boltzmann transport with three-phonon scattering and randomly sampled four-phonon processes, after a fit of force constants to given forces (26 atoms, 250 three-phonon q-points): 7.3 min on 16 vCPUs (AMD EPYC).", "Together these used 6.3 vCPU-hours."]}}